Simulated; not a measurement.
{"formula": "Ba2CuTeO6", "space_group": "C2/m", "property": "relaxed structure and ground state", "method": {"name": "LAK", "program": "VASP 6.6.1", "in_general": "The crystal is relaxed with density functional theory in VASP, a plane-wave PAW code, using LAK, a meta-GGA functional, with spin. DFT starts from a learned potential's guess (PET-MAD or PET-OMat) where that lies near the starting structure, and from the starting structure too where the guess goes far. A few collinear magnetic orders are tried wherever a moment survives, and the relaxation keeps the starting symmetry unless such an order lowers it. All this is at 0 K, for perfectly ordered crystals, without zero-point energy, spin–orbit coupling, a Hubbard U or long-range dispersion forces. VASP gives the energies, forces and stresses, and our own optimiser moves the atoms and the cell, with the stress corrected for the finite cutoff."}, "values": {"volume_Å3_per_atom": 14.66, "density_g_per_cm3": 6.36, "formation_energy_eV_per_atom": -2.061, "band_gap_eV": 1.51, "least_direct_gap_eV": 1.56, "magnetic_order": "antiferromagnetic", "net_spin_moment_μB_per_formula_unit": 0.0, "largest_atomic_spin_moment_μB": 0.69}, "structure": {"cell": {"a": 10.44, "b": 5.766, "c": 10.217, "beta": 107.58}, "sites": [["Ba", "4i", 0.1302, 0, 0.3826], ["Ba", "4i", 0.2832, 0, 0.8506], ["Cu", "4i", 0.4077, 0, 0.2137], ["Te", "2a", 0, 0, 0], ["Te", "2d", 0, 0.5, 0.5], ["O", "4i", 0.1708, 0, 0.1381], ["O", "4i", 0.3638, 0, 0.5925], ["O", "8j", 0.0676, 0.2402, 0.9027], ["O", "8j", 0.0988, 0.2731, 0.6324]], "relaxed_in": "LAK", "starting_structure": "a calculated one from the Open Quantum Materials Database", "before_relaxation": {"space_group": "C2/m", "cell": {"a": 10.242, "b": 5.714, "c": 10.159, "beta": 108.12}, "sites": [["Ba", "4i", 0.1287, 0, 0.3735], ["Ba", "4i", 0.2848, 0, 0.8555], ["Cu", "4i", 0.4066, 0, 0.2169], ["Te", "2a", 0, 0, 0], ["Te", "2d", 0, 0.5, 0.5], ["O", "4i", 0.1859, 0, 0.1251], ["O", "4i", 0.3626, 0, 0.5949], ["O", "8j", 0.0502, 0.2431, 0.8876], ["O", "8j", 0.1046, 0.2678, 0.6326]]}}, "notes_on_the_results": {"notes": ["Relaxed Ba₂CuTeO₆: space group C2/m, 20 atoms in the primitive cell, 14.66 Å³ per atom, 6.36 g/cm³", "Neighbours: Ba1 has 12 O at 2.66 to 3.32 Å [distorted BaO₁₂ anticuboctahedron]. Ba2 has 11 O at 2.83 to 3.22 Å [1 more O at 3.48 Å]. Cu has 6 O (4 at 1.98 to 2.06 and 2 at 2.36 to 2.60 Å) [CuO₆ octahedron, uneven bonds, angles 70 to 102°]. Te1 and Te2 have 6 O at 1.91 to 1.96 Å [TeO₆ octahedron, angles 85 to 95°]. O1 has 1 Te at 1.91 Å, 1 Cu at 2.36 Å (Te–O–Cu 153°) and 3 Ba (1 at 2.66 and 2 at 2.92 Å). O2 has 1 Te at 1.93 Å, 1 Cu at 2.60 Å and 4 Ba (1 at 2.72, 2 at 2.89 and 1 at 3.00 Å). O3 and O4 have 1 Te at 1.94 to 1.96 Å, 1 Cu at 1.98 to 2.06 Å (Te–O–Cu 88 to 167°) and 4 Ba at 2.83 to 3.32 Å. The shortest Cu–Te distance is 2.79 Å, Ba–Cu 3.45 Å and Ba–Te 3.55 Å.", "DFT ends in this structure both from the starting structure and from a learned potential's guess.", "Formation energy: −2.061 eV per atom, from bcc Ba (space group Im-3m), fcc Cu (space group Fm-3m), trigonal Te (space group P3_121) and O₂ molecules.", "Magnetism: antiferromagnetic, with no net moment. Spins are opposed in all of the Cu–Cu pairs at 5.28 Å and in half at 5.43 Å. The spins form (110) layers 0.9 to 4.1 Å apart, two up and two down. The moments within atomic spheres, whose radii are about 0.4 of each atom's shortest bond and so grow with it, are Cu ±0.69, O3 ±0.03, O4 ±0.09 μB.", "This is the lowest state found from 13 collinear starts. On the structure relaxed from parallel spins, rougher runs with fewer k-points give the states these energies in meV per Cu, by the share of Cu–Cu pairs that are opposed: this order (all at 5.27 Å, half at 5.43 Å and all at 5.58 Å), −12.9; none at 5.27 Å, half at 5.43 Å and none at 5.58 Å, −6.8; all at 5.27 Å, all at 5.43 Å and all at 5.58 Å, −4.5; all at 5.27 Å, none at 5.43 Å and all at 5.58 Å, −3.5; parallel, 0. With each relaxed and with the full k-points, this state lies 10.3 meV per Cu below parallel spins. The list leaves out further states, from −2.3 up.", "Band gap (LAK): 1.51 eV, indirect. The least direct gap is 1.56 eV. That is in the zone of the magnetic cell, which is twice as large as the crystal's primitive cell and folds its bands."]}, "run_times": {"this_calculation": ["VASP, LAK single point, 9 runs (20 atoms, light settings): from 3.6 min (18 k-points) to 9.7 min (24 k-points, spin-polarised) on 4 vCPUs (AMD EPYC), summing to 63 min.", "VASP, LAK single point, 12 runs (spin-polarised): from 4.9 min (40 atoms, 9 k-points, light settings) to 10 min (20 atoms, 100 k-points) on 16 vCPUs, summing to 85 min.", "VASP, LAK single point, 3 runs (40 atoms, spin-polarised): from 26 min (50 k-points) to 32 min (40 k-points) on 32 vCPUs (AMD EPYC), summing to 85 min.", "The learned potential PET-OMat, finite-difference Hessian to precondition DFT's relaxation, 3 runs: from 11 s (20 atoms) to 15 s (40 atoms) on 4 vCPUs, summing to 38 s.", "VASP, LAK relaxation, 2 runs (20 atoms, 24 k-points, spin-polarised, 9 steps): 16 to 19 min each on 16 vCPUs (AMD EPYC).", "VASP, LAK relaxation, 2 runs (40 atoms, 12 k-points, spin-polarised, 4 steps): 28 to 43 min each on 32 vCPUs (AMD EPYC).", "VASP, LAK single point with band energies (40 atoms, 50 k-points, bands at 149 k-points, spin-polarised): 2.1 h on 32 vCPUs (AMD EPYC).", "Together these used 185 vCPU-hours."]}}